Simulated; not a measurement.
{"formula": "C18H14ClP", "space_group": "P-1", "property": "relaxed structure and formation energy", "method": {"name": "r²SCAN+rVV10", "program": "dft", "known_error": "On molecular and organic crystals with hydrogen in our tests, none with a Hubbard U, it put 14 formation energies 0.1 eV per atom below their measured enthalpies, and made volumes 5% too small, on average. Its competing phases and elements may have used any of our builds. Put on one zero, their energies agreed within 0.13 meV per atom in nine of ten, but about one magnetic run in fifty ended in another state."}, "notes": ["The hull is built from a list of measured and predicted phases of these elements, in the same method. Most of those were relaxed by a learned potential and then loosely by DFT, which in a few left the potential's cell as it was.", "The formation energy leaves out zero-point energy, which matters with so much hydrogen.", "The cohesive energy is relative to free atoms, and not to free molecules.", "An organic compound can lie far above the hull and still keep, since its bonds change only over high barriers.", "The groups are judged by their atoms' distances, and leave out bonds to metals.", "A label such as C1 counts that element's sites, in the structure's order.", "The formation energy is relative to graphite, H₂ molecules, black P (measured enthalpies usually start from red P or else from white P, which lies higher) and Cl₂ molecules.", "Our list of phases has no other structure of this formula, so none was compared.", "In a crystal of molecules, the gap in r²SCAN+rVV10 was typically 35 to 45% narrower than by G₀W₀ in our tests."], "values": {"formation_energy_eV_per_atom": 0.013, "energy_above_hull_meV_per_atom": 200, "cohesive_energy_eV_per_atom": 5.17, "band_gap_eV": 3.4, "gap_is_direct": false, "least_direct_gap_eV": 3.43, "density_g_per_cm3": 1.4, "volume_Å3_per_atom": 10.36, "magnetic_order": "none", "covalent_groups_of_non_metals_per_formula_unit": {"C18H14ClP": 1}, "dimensions_of_bonding": 0, "is_polar": false, "nearest_neighbours_Å": {"C–H": 1.08, "C–C": 1.39, "C–Cl": 1.74, "C–P": 1.82}, "neighbours": {"C1, C3, C4, C5, C6, C7, C10, C11, C12, C14, C15, C16, C17 and C18": "1 H at 1.08 to 1.09 Å and 2 C at 1.39 to 1.40 Å (C–C–C 119 to 121°)", "C2, C8 and C9": "2 C at 1.40 Å (117 to 119° apart) and 1 P at 1.82 to 1.83 Å", "C13": "2 C at 1.39 and 1.40 Å (123° apart) and 1 Cl at 1.74 Å", "H1, H2, H3, H4, H5, H6, H7, H8, H9, H10, H11, H12, H13 and H14": "1 C at 1.08 to 1.09 Å", "P": "3 C (1 at 1.82 and 2 at 1.83 Å)", "Cl": "1 C at 1.74 Å"}, "lowest_mixture_of_other_formulas": [{"formula": "C4H12PCl", "space_group": "P6_3mc", "share_of_atoms": 0.529, "formation_energy_eV_per_atom": -0.318, "structure_is_by_analogy": true}, {"formula": "C", "share_of_atoms": 0.397}, {"formula": "CH4", "space_group": "I-43m", "share_of_atoms": 0.073, "formation_energy_eV_per_atom": -0.258, "structure_is_from": "the Materials Project"}], "energy_above_that_mixture_meV_per_atom": 200}, "structure": {"cell": {"a": 8.298, "b": 10.208, "c": 10.25, "alpha": 111.77, "beta": 99.22, "gamma": 111.54}, "sites": [["C", "2i", 0.0054, 0.0285, 0.2533], ["C", "2i", 0.0191, 0.8006, 0.2665], ["C", "2i", 0.0383, 0.0819, 0.6926], ["C", "2i", 0.1045, 0.0202, 0.1559], ["C", "2i", 0.1157, 0.7917, 0.1663], ["C", "2i", 0.1565, 0.9, 0.1102], ["C", "2i", 0.1765, 0.4958, 0.268], ["C", "2i", 0.1766, 0.6361, 0.3626], ["C", "2i", 0.2121, 0.5206, 0.7971], ["C", "2i", 0.2797, 0.6463, 0.7622], ["C", "2i", 0.3042, 0.5412, 0.9354], ["C", "2i", 0.3362, 0.4788, 0.2852], ["C", "2i", 0.3446, 0.7579, 0.4742], ["C", "2i", 0.4344, 0.7889, 0.8633], ["C", "2i", 0.4603, 0.6842, 0.0366], ["C", "2i", 0.5004, 0.6023, 0.3979], ["C", "2i", 0.4741, 0.1921, -0.0007], ["C", "2i", 0.5055, 0.7436, 0.4926], ["H", "2i", 0.0343, 0.8775, 0.7096], ["H", "2i", 0.0494, 0.3993, 0.1791], ["H", "2i", 0.114, 0.0746, 0.6154], ["H", "2i", 0.1415, 0.1073, 0.1153], ["H", "2i", 0.1612, 0.7012, 0.1333], ["H", "2i", 0.2314, 0.8914, 0.0325], ["H", "2i", 0.2119, 0.6311, 0.6538], ["H", "2i", 0.2553, 0.4454, 0.9647], ["H", "2i", 0.3339, 0.3698, 0.2101], ["H", "2i", 0.3518, 0.0814, 0.9208], ["H", "2i", 0.3678, 0.1582, 0.4199], ["H", "2i", 0.3749, 0.4103, 0.5869], ["H", "2i", 0.4845, 0.8842, 0.8336], ["H", "2i", 0.4699, 0.3021, 0.8566], ["P", "2i", 0.0266, 0.3309, 0.6469], ["Cl", "2i", 0.3569, 0.9368, 0.5965]], "relaxed_in": "r²SCAN+rVV10", "before_relaxation": {"source": "a measured one from the Crystallography Open Database", "space_group": "P-1", "cell": {"a": 8.53, "b": 10.449, "c": 10.646, "alpha": 112.21, "beta": 99.88, "gamma": 111.55}, "sites": [["C", "2i", 0.0036, 0.019, 0.2527], ["C", "2i", 0.0205, 0.7998, 0.2687], ["C", "2i", 0.0354, 0.0858, 0.6934], ["C", "2i", 0.0976, 0.0104, 0.1604], ["C", "2i", 0.1139, 0.7921, 0.1738], ["C", "2i", 0.151, 0.8966, 0.1195], ["C", "2i", 0.1661, 0.4994, 0.2657], ["C", "2i", 0.1712, 0.6372, 0.3613], ["C", "2i", 0.2097, 0.5143, 0.7931], ["C", "2i", 0.2803, 0.6357, 0.7599], ["C", "2i", 0.2967, 0.5392, 0.9292], ["C", "2i", 0.3204, 0.4807, 0.28], ["C", "2i", 0.3373, 0.7535, 0.4701], ["C", "2i", 0.4298, 0.7767, 0.8597], ["C", "2i", 0.4484, 0.681, 0.0287], ["C", "2i", 0.4815, 0.5993, 0.3899], ["C", "2i", 0.4852, 0.2006, 0.0063], ["C", "2i", 0.4925, 0.7374, 0.4851], ["H", "2i", 0.0348, 0.9031, 0.7202], ["H", "2i", 0.0556, 0.417, 0.1896], ["H", "2i", 0.101, 0.0796, 0.6296], ["H", "2i", 0.1258, 0.0833, 0.1244], ["H", "2i", 0.1528, 0.7146, 0.1459], ["H", "2i", 0.2139, 0.8897, 0.0537], ["H", "2i", 0.2242, 0.6209, 0.6668], ["H", "2i", 0.2522, 0.4584, 0.9546], ["H", "2i", 0.3144, 0.3859, 0.2137], ["H", "2i", 0.3812, 0.1038, 0.938], ["H", "2i", 0.3958, 0.1797, 0.4402], ["H", "2i", 0.4139, 0.4146, 0.6], ["H", "2i", 0.4744, 0.8587, 0.8358], ["H", "2i", 0.4932, 0.3035, 0.8784], ["P", "2i", 0.0246, 0.3265, 0.6461], ["Cl", "2i", 0.3576, 0.9324, 0.5952]]}}, "measured": ["Measured at 295 K: a = 8.530 Å, b = 10.449 Å, c = 10.646 Å, α = 112.21°, β = 99.88° and γ = 111.55° (Williams et al., Acta Crystallographica E, 2002; COD 2201185). The relaxed volume is 7.6% smaller. In the measured cell, the relaxed fractional coordinates put every atom but H within 0.16 Å of its measured place, and every H within 0.32 Å. A measured place of H is often rough, above all where it was found with X-rays, which hardly see H and put it too near the atom that it is bonded to."], "notes_on_the_results": {"notes": ["DFT reaches this structure both by itself and after a learned potential has taken the relaxation's first steps. No distortion of lower symmetry was looked for, except any that an order of spins or orbitals brings, so the crystal may be unstable against one.", "Its volume ends 8% smaller than in the measured structure from which it began. The calculation leaves out thermal and zero-point expansion.", "The strongest bonds, judged by their lengths, form separate C₁₈H₁₄PCl groups, and the shortest contact between those is H–H at 2.26 Å. Between atoms other than H it is C–C at 3.18 Å.", "No moments survive from a start with parallel spins.", "The band gap is indirect, from the zone-boundary point k = (0, 0.5, −0.5) to a point near k = (0.4, 0.08, 0.17). The least direct gap lies at the zone-boundary point k = (0.5, 0, 0). Here k is in the reciprocal axes of the conventional cell."]}, "run_times": {"relaxation_and_ground_state": ["The learned potential PET-MAD, first guess at the structure, which DFT may not use (68 atoms): 35 s on 4 vCPUs (AMD EPYC).", "r²SCAN+rVV10 single point, 2 runs (68 atoms, 18 k-points, spin-polarised): 23 to 37 s each on 16 vCPUs (Intel Xeon).", "r²SCAN+rVV10 relaxation, 3 runs (68 atoms): from 33 s (12 k-points, 9 steps) to 62 s (18 k-points, 13 steps) on 16 vCPUs (Intel Xeon), summing to 2.4 min.", "r²SCAN+rVV10 single point with band energies, 2 runs (68 atoms, 18 k-points): 44 s (bands at 69 k-points) and 49 s (bands at 55 k-points) on 16 vCPUs (Intel Xeon).", "Together these used 81 vCPU-minutes."]}}